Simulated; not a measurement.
{"formula": "CaPd3Sn2", "space_group": "P6/mmm", "property": "Bader charges", "method": {"name": "r²SCAN, with Bader's analysis of the density", "program": "our DFT code", "known_error": "In our tests on over 100 crystals, our DFT code's and VASP's mean charges of an element differed by 0.01 e in the median, and by about 0.3 e at most, in perchlorates, where our DFT code's match a calculation with all the electrons."}, "notes": ["A Bader charge is not an oxidation state: in a salt it's usually smaller, and in an alloy it also counts how the atoms share the space.", "Our own script averages the atoms' charges, and gives any maximum of the density on a bond between two like atoms of a non-metal or metalloid to those atoms.", "Electrons between the atoms, as in an electride, count as an atom's unless the density has a maximum there.", "The values leave out spin–orbit coupling."], "caution": "The crystal's structure or ground state is in some doubt; see the notes after the results.", "values": {"mean_charges_e": {"Ca": 1.48, "Pd": -0.68, "Sn": 0.28}, "mean_basin_volumes_Å3": {"Ca": 15.4, "Pd": 22.4, "Sn": 20.8}}, "structure": {"cell": {"a": 5.848, "c": 4.198}, "sites": [["Ca", "1a", 0, 0, 0], ["Pd", "3g", 0.5, 0, 0.5], ["Sn", "2c", "1/3", "2/3", 0]], "relaxed_in": "r²SCAN", "starting_structure": "a calculated one from the Alexandria database"}, "ground_state": {"method": "r²SCAN", "program": "our DFT code", "energy_above_hull_meV_per_atom": 56, "magnetic_order": "none"}, "notes_on_the_results": {"notes": ["The remaining notes are on the crystal's structure and ground state.", "The crystal lies 56 meV per atom above another structure of this formula, one built by analogy with a form of CePd₃Sn₂, in space group Pnma."]}, "run_times": {"this_property": ["Our DFT code, r²SCAN single point with Bader charges (6 atoms, 972 k-points): 37 s on 4 vCPUs (Intel Xeon)."]}}